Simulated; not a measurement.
{"material": "amorphous SiO₂/largely crystalline HfO₂ with an oxide layer of 75% Sr and 25% Nd", "family": "dipole layers between amorphous silica and largely crystalline hafnia", "design": {"dopant": "Nd", "codopant": "Sr", "share": 75}, "added_cations_1e14_per_cm2": {"Nd": 1.81, "Sr": 5.44}, "method": "Learned potentials made this structure. NEP89 quenched the two films, and PET-MAD relaxed them, and then, with every mass set to 25 u, melted the middle of the stack at 5000 K, held it at 3200 K for 4.5 ps, cooled it to 1400 K in 9 ps and then to 100 K, and relaxed it. r²SCAN in our DFT code at 500 eV (PAW, Γ point, dipole correction) then relaxed it for up to 12 steps, towards 0.12 eV/Å. Atoms tagged 0 stayed where the potentials put them, and those tagged 2 moved as one body. The undoped stacks' and crystalline oxides' values were calculated beforehand in our DFT code, with the same PAW files. A threshold shift is the vacuum step of a blank, which is the same stack with a layer of HfO₂, less this stack's. The learned potential is poor for open 4f shells, so it melted La in place of Nd, and only the DFT relaxation tells the two apart. There Nd is trivalent, with its 4f electrons held in the core, so their levels are left out of the gap.", "check_against_measurements": "This method missed its check: for six elements, differences between mean shifts were 0.32 V off, where 0.25 was allowed and predicting no change gives 0.44. That supports a large change's direction, and not its size. The other quantities are unchecked. No measured shift was compared for Nd. Measured with Sr alone, in other stacks: the most negative of five caps of unknown dose (Kirsch et al., Applied Physics Letters, 2008), whose shifts were 0.25 to 0.6 V in size (Sivasubramani et al., VLSI Symposium 2007).", "limits": "There is no silicon channel, gate metal or fixed charge, and the layer was put at the interface by hand. The potentials have no explicit long-range electrostatics. PET-MAD's energies favour large dipoles more than r²SCAN's do, so it probably exaggerates differences between layers. The slab's free faces can set its gap. The melt's height is fixed by an assumed volume for each oxide, which the added thickness mostly repeats.", "note": "This is one small glass. Its step scatters from glass to glass by 0.6 to 1.2 V, depending on the layer, so only the mean of many is a prediction. A state's shares are as our DFT code divides it among the atoms, and another division would give other shares.", "caution": "Some of these results are doubtful; see the notes after them.", "zero_of_the_shifts": "The blank only adds HfO₂ to HfO₂, which should shift nothing, yet its vacuum step lies 0.26 ± 0.05 V from that of the stack with no layer, for an unknown cause. So the zero of these shifts is unsure by about that much, and those from the blank were mostly more negative than the measured ones.", "threshold_shift_of_all_cells_V": {"mean": -0.955, "standard_error": 0.083, "cells": 128, "mean_from_the_stack_with_no_layer": -0.69}, "r2SCAN": {"vacuum_step_hafnia_less_silica_eV": 0.251, "slab_gap_eV": 3.824, "highest_filled_state_shares": {"O": 0.96, "Si": 0.0, "Hf": 0.04, "Sr": 0.0, "Nd": 0.0}, "lowest_empty_state_shares": {"O": 0.69, "Si": 0.22, "Hf": 0.02, "Sr": 0.06, "Nd": 0.02}, "threshold_shift_V": -2.092, "largest_force_left_eV_per_angstrom": 0.087, "dopants": {"Nd": {"effective_coordination_number": 5.36, "oxygen_bond_angstrom": 2.354, "share_of_its_oxygens_on_Si": 0.27, "share_of_its_oxygens_on_Hf": 0.82}, "Sr": {"effective_coordination_number": 4.87, "oxygen_bond_angstrom": 2.511, "share_of_its_oxygens_on_Si": 0.42, "share_of_its_oxygens_on_Hf": 0.67}}, "Si_O_Si_bridges": 43, "oxygens_on_one_Si": 10, "O_O_bonds": 0}, "structure_from_the_learned_potentials": {"cell_angstrom": [10.5, 10.5, 29.0], "elements": "O Si O Si O O Si Si O Si O Si O O O O Si O O O O Si Si O O O Si O O O O O Si O O O O Si O O O O Si O O Si Si Si O O O Si O O Si O O O O O O Si Si O O O O O Si Si Si Si O Hf O O Hf O O O Hf Hf O O O Hf O Hf O Hf O O Hf O O O O Hf O O O O O Hf Hf O O Hf Hf O O Hf Hf O Hf O O Hf O O O O O O O O Hf O Hf O Hf O O O O O O Hf O O O Hf Hf Hf O Sr Sr O Nd Sr Sr O Sr O O O O Nd O Sr O", "tags": "00111000011111000101011110011001010101110110101111110011011000000000001111222222211212111121222212111111212122222222212111122221112212121111211111111111111111111", "positions_angstrom": [[10.264, 2.8, 5.302], [2.263, 7.018, 6.846], [7.023, 6.555, 12.364], [7.345, 0.416, 12.013], [4.175, 5.362, 12.94], [3.798, 2.827, 8.091], [10.419, 5.594, 7.341], [8.931, 3.667, 5.81], [3.517, 6.931, 5.843], [8.587, 0.399, 16.388], [4.383, 1.126, 10.037], [3.646, 2.575, 9.689], [8.102, 4.393, 11.541], [4.522, 0.709, 15.011], [2.628, 7.058, 8.426], [5.298, 7.05, 7.667], [6.586, 6.3, 8.259], [8.606, 10.071, 12.599], [7.691, 7.498, 8.324], [8.929, 6.551, 10.432], [1.378, 5.684, 6.663], [10.25, 9.479, 12.629], [6.0, 1.231, 14.616], [9.02, 2.498, 9.731], [7.956, 1.923, 11.958], [4.754, 1.205, 6.15], [3.985, 2.627, 6.486], [6.595, 10.344, 10.666], [0.375, 10.249, 11.224], [5.816, 10.239, 8.12], [1.142, 0.468, 5.932], [9.248, 9.526, 15.895], [9.658, 3.0, 8.372], [1.952, 4.691, 11.635], [2.437, 2.69, 5.938], [3.667, 6.478, 10.64], [10.167, 6.987, 8.118], [7.581, 5.894, 11.041], [4.212, 3.822, 10.614], [6.043, 2.831, 14.654], [7.506, 3.908, 5.024], [4.312, 8.948, 9.848], [5.281, 10.265, 9.676], [3.308, 9.922, 7.242], [0.78, 10.074, 13.715], [5.055, 7.336, 6.08], [0.611, 9.429, 9.83], [9.068, 7.51, 9.146], [6.524, 5.737, 9.791], [10.398, 3.121, 11.863], [9.572, 8.939, 9.615], [3.555, 5.105, 11.473], [1.452, 8.335, 6.338], [1.031, 9.946, 8.338], [3.164, 7.751, 9.806], [2.065, 2.489, 10.139], [5.306, 8.948, 5.856], [1.781, 8.414, 10.351], [6.144, 0.523, 13.102], [5.923, 6.235, 5.214], [10.247, 4.506, 8.524], [1.723, 9.815, 6.917], [6.281, 4.722, 5.785], [6.855, 5.044, 7.275], [4.933, 3.802, 5.857], [8.547, 2.899, 7.193], [9.44, 5.187, 6.12], [0.447, 2.175, 7.787], [0.943, 2.064, 6.217], [4.836, 10.209, 6.814], [1.564, 3.091, 11.588], [8.884, 3.008, 11.242], [4.521, 1.957, 17.797], [2.281, 9.47, 19.78], [0.582, 6.296, 23.912], [0.576, 8.738, 23.974], [9.331, 2.35, 23.551], [2.327, 6.346, 21.954], [4.077, 6.295, 23.911], [2.328, 1.098, 21.97], [2.327, 7.592, 23.543], [3.701, 0.442, 16.856], [9.983, 6.789, 17.689], [9.328, 9.07, 22.161], [7.985, 0.319, 17.919], [5.83, 2.35, 23.552], [3.456, 6.473, 17.936], [5.981, 5.923, 19.726], [7.884, 6.978, 19.238], [2.356, 5.663, 19.424], [5.825, 6.35, 21.953], [8.23, 5.882, 15.168], [0.581, 4.933, 22.436], [2.328, 3.816, 22.154], [7.579, 8.738, 23.976], [0.579, 3.495, 23.97], [7.949, 2.177, 19.921], [9.328, 7.594, 23.544], [1.474, 7.585, 19.619], [7.024, 7.82, 16.841], [4.012, 10.231, 20.335], [7.557, 4.791, 20.374], [1.936, 4.204, 18.155], [9.899, 7.204, 19.608], [4.078, 10.185, 22.452], [5.516, 7.779, 19.185], [9.331, 6.346, 21.957], [8.16, 5.963, 17.157], [7.58, 10.186, 22.454], [5.83, 3.821, 22.157], [7.58, 1.053, 23.929], [2.329, 2.348, 23.552], [0.578, 10.185, 22.453], [9.332, 3.816, 22.152], [7.582, 4.932, 22.433], [0.582, 1.051, 23.928], [4.077, 8.736, 23.972], [9.205, 3.71, 19.733], [4.08, 1.05, 23.927], [2.072, 1.753, 16.43], [4.137, 5.062, 20.227], [9.082, 4.264, 17.863], [0.458, 3.934, 15.435], [5.83, 9.074, 22.164], [7.582, 3.495, 23.967], [5.829, 1.102, 21.97], [5.828, 7.592, 23.543], [0.328, 5.16, 20.205], [9.272, 0.574, 19.716], [2.295, 9.854, 17.887], [4.078, 4.932, 22.435], [2.328, 9.071, 22.161], [7.409, 10.124, 20.321], [9.33, 1.097, 21.971], [5.326, 9.764, 17.689], [7.577, 6.298, 23.907], [6.231, 5.319, 17.823], [0.61, 2.993, 17.122], [10.388, 2.169, 19.048], [0.622, 10.335, 20.379], [4.078, 3.493, 23.968], [4.879, 7.673, 17.105], [3.596, 7.188, 14.214], [7.216, 8.892, 18.618], [3.651, 8.604, 15.814], [3.223, 0.062, 12.842], [0.02, 5.667, 13.718], [1.746, 6.854, 14.608], [6.375, 4.951, 13.976], [4.039, 4.133, 16.849], [7.772, 8.32, 14.355], [9.614, 1.634, 16.328], [0.35, 1.834, 14.258], [9.368, 9.052, 19.077], [9.921, 7.949, 12.908], [5.052, 6.313, 15.428], [2.202, 2.278, 12.77], [5.764, 1.313, 19.6], [7.254, 0.567, 15.406], [0.931, 8.475, 16.234], [3.991, 8.428, 12.865]]}, "structure_after_r2SCAN": {"cell_angstrom": [10.5, 10.5, 29.0], "elements": "O Si O Si O O Si Si O Si O Si O O O O Si O O O O Si Si O O O Si O O O O O Si O O O O Si O O O O Si O O Si Si Si O O O Si O O Si O O O O O O Si Si O O O O O Si Si Si Si O Hf O O Hf O O O Hf Hf O O O Hf O Hf O Hf O O Hf O O O O Hf O O O O O Hf Hf O O Hf Hf O O Hf Hf O Hf O O Hf O O O O O O O O Hf O Hf O Hf O O O O O O Hf O O O Hf Hf Hf O Sr Sr O Nd Sr Sr O Sr O O O O Nd O Sr O", "tags": "00111000011111000101011110011001010101110110101111110011011000000000001111222222211212111121222212111111212122222222212111122221112212121111211111111111111111111", "positions_angstrom": [[10.264, 2.8, 5.302], [2.263, 7.018, 6.846], [6.931, 6.433, 12.349], [7.285, 0.337, 11.992], [4.051, 5.245, 12.883], [3.798, 2.827, 8.091], [10.419, 5.594, 7.341], [8.931, 3.667, 5.81], [3.517, 6.931, 5.843], [8.402, 0.185, 16.271], [4.366, 1.069, 10.003], [3.616, 2.504, 9.673], [8.049, 4.31, 11.485], [4.381, 0.578, 14.933], [2.628, 7.058, 8.426], [5.298, 7.05, 7.667], [6.586, 6.3, 8.259], [8.524, 9.978, 12.592], [7.691, 7.498, 8.324], [8.878, 6.496, 10.416], [1.378, 5.684, 6.663], [10.15, 9.341, 12.609], [5.849, 1.119, 14.532], [8.987, 2.448, 9.691], [7.924, 1.833, 11.927], [4.754, 1.205, 6.15], [3.985, 2.627, 6.486], [6.594, 10.262, 10.621], [0.315, 10.192, 11.244], [5.816, 10.239, 8.12], [1.142, 0.468, 5.932], [9.056, 9.308, 15.776], [9.658, 3.0, 8.372], [1.885, 4.592, 11.534], [2.437, 2.69, 5.938], [3.63, 6.384, 10.574], [10.167, 6.987, 8.118], [7.535, 5.822, 11.026], [4.182, 3.745, 10.588], [5.896, 2.716, 14.567], [7.506, 3.908, 5.024], [4.323, 8.889, 9.83], [5.266, 10.216, 9.666], [3.308, 9.922, 7.242], [0.67, 9.889, 13.722], [5.055, 7.336, 6.08], [0.594, 9.411, 9.832], [9.06, 7.483, 9.157], [6.489, 5.705, 9.768], [10.342, 3.047, 11.813], [9.561, 8.916, 9.602], [3.478, 5.018, 11.403], [1.452, 8.335, 6.338], [1.031, 9.946, 8.338], [3.154, 7.719, 9.828], [2.036, 2.379, 10.112], [5.306, 8.948, 5.856], [1.772, 8.406, 10.341], [6.022, 0.456, 13.0], [5.923, 6.235, 5.214], [10.247, 4.506, 8.524], [1.723, 9.815, 6.917], [6.281, 4.722, 5.785], [6.855, 5.044, 7.275], [4.933, 3.802, 5.857], [8.547, 2.899, 7.193], [9.44, 5.187, 6.12], [0.447, 2.175, 7.787], [0.943, 2.064, 6.217], [4.836, 10.209, 6.814], [1.512, 2.992, 11.553], [8.831, 2.928, 11.209], [4.293, 1.723, 17.732], [2.051, 9.206, 19.648], [0.336, 5.989, 23.75], [0.331, 8.431, 23.811], [9.086, 2.043, 23.388], [2.082, 6.038, 21.791], [3.832, 5.988, 23.748], [2.083, 0.791, 21.807], [2.082, 7.284, 23.38], [3.503, 0.236, 16.756], [9.75, 6.511, 17.562], [9.082, 8.763, 21.998], [7.794, 0.069, 17.789], [5.585, 2.043, 23.389], [3.221, 6.269, 17.801], [5.746, 5.668, 19.594], [7.662, 6.697, 19.099], [2.119, 5.415, 19.29], [5.58, 6.042, 21.79], [8.031, 5.664, 15.051], [0.335, 4.626, 22.273], [2.083, 3.509, 21.991], [7.334, 8.431, 23.813], [0.334, 3.188, 23.807], [7.694, 1.887, 19.775], [9.083, 7.287, 23.381], [1.232, 7.331, 19.454], [6.813, 7.578, 16.694], [3.796, 9.93, 20.18], [7.304, 4.511, 20.209], [1.733, 3.965, 18.014], [9.665, 6.92, 19.497], [3.833, 9.878, 22.289], [5.319, 7.531, 19.031], [9.086, 6.039, 21.794], [7.94, 5.697, 17.05], [7.334, 9.879, 22.291], [5.585, 3.514, 21.994], [7.334, 0.746, 23.766], [2.084, 2.041, 23.389], [0.333, 9.878, 22.29], [9.087, 3.509, 21.989], [7.337, 4.625, 22.27], [0.337, 0.744, 23.766], [3.831, 8.429, 23.809], [8.936, 3.421, 19.589], [3.834, 0.743, 23.764], [1.871, 1.535, 16.291], [3.902, 4.805, 20.061], [8.82, 3.984, 17.718], [0.237, 3.722, 15.338], [5.584, 8.767, 22.001], [7.337, 3.188, 23.804], [5.584, 0.795, 21.807], [5.582, 7.285, 23.38], [0.083, 4.89, 20.04], [9.051, 0.303, 19.585], [2.098, 9.63, 17.767], [3.833, 4.625, 22.272], [2.082, 8.764, 21.998], [7.186, 9.818, 20.166], [9.084, 0.79, 21.808], [5.142, 9.562, 17.589], [7.332, 5.991, 23.744], [5.982, 5.08, 17.676], [0.407, 2.757, 17.015], [10.154, 1.907, 18.912], [0.392, 10.063, 20.221], [3.833, 3.186, 23.805], [4.67, 7.454, 17.001], [3.375, 7.036, 14.124], [7.037, 8.625, 18.467], [3.475, 8.448, 15.685], [3.047, -0.086, 12.885], [-0.197, 5.484, 13.683], [1.551, 6.647, 14.548], [6.172, 4.846, 13.926], [3.834, 3.877, 16.733], [7.606, 8.132, 14.278], [9.423, 1.416, 16.199], [0.156, 1.666, 14.139], [9.156, 8.772, 18.925], [9.794, 7.807, 12.797], [4.85, 6.134, 15.31], [2.105, 2.172, 12.749], [5.558, 0.927, 19.458], [7.077, 0.397, 15.299], [0.716, 8.232, 16.213], [3.682, 8.237, 12.709]]}, "notes_on_the_results": {"known_limit": "Where our DFT code holds a lanthanide's 4f shell in the core, it uses pslibrary's PAW files with an added f projector. That projector was set by agreement with VASP, so a repeat in VASP isn't wholly independent. "}, "run_times": ["melt and quench of 2 cells with the learned potential PET-MAD, 64 runs (161 atoms): 1,930 to 5,712 s each on 4 vCPUs (AMD EPYC, Intel Xeon).", "r²SCAN relaxation in our DFT code, 128 runs (161 atoms): 146 to 1,354 s each on 16 vCPUs (AMD EPYC, Intel Xeon).", "HSE06 single point in our DFT code, 4 runs (161 atoms): 535 to 1,103 s each on 16 vCPUs (AMD EPYC, Intel Xeon)."]}